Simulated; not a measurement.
{"property": "formation energy and charge levels of a defect in a 2D semiconductor or insulator", "host": "monolayer GaSe (GaSe type)", "formula": "GaSe", "defect": "Sb on a site of Ga beside a vacancy on a site of Se", "symbol": "Sb_Ga–v_Se", "series": ["Atoms on a site of Ga, beside a vacancy on a site of Se, in monolayer GaSe, with what is put in changing", "Monolayers with Sb on the site of a cation beside a vacancy on the site of an anion, with the host changing"], "method": "Plane-wave PAW DFT in our DFT code, on a free-standing monolayer that repeats only in its plane, with no symmetry and no vibrations. r²SCAN+rVV10 made 82 rough relaxations in a cell of 48 sites at one k-point, from different sites, remade bonds, random moves and net spins, and from the lowest neutral shapes among 120 relaxations in a learned potential. The search had no starts from the learned potential PET-MAD. In 3,051 other cases its starts gave a neutral form over 0.1 eV (4% of a typical gap) below the other first starts' in 1.0%, and such a form of another defect in 2.4%. That test covered only neutral states. r²SCAN+rVV10 relaxed the lowest few at each charge in the main cell of 144 sites at Γ, and HSE06, which has no dispersion here, relaxed the lowest few of those, and each charge's shape at the next. r²SCAN+rVV10 also tried HSE06's lowest. rev-vdW-DF2 relaxed only r²SCAN+rVV10's lowest, or failing that HSE06's. Each of these three functionals has its own lattice, which is held. Forces were brought under 0.025 eV/Å. The charges from −2 to +2 were tried. The screened hybrid is a single point on HSE06's structure. It is r²SCAN with a share of exact exchange that follows the sheet's calculated screening, from 13% at short range to 100% at long range. Spin–orbit coupling is only in the values that name it, which are single points with any moment along the normal. Each listed charge's lowest state in the main cell was tested by our DFT code's search for lower electronic states. A charged cell is corrected to a lone defect by our own form of the dielectric-slab correction (after Komsa and others, Phys. Rev. X 4, 031044), with r²SCAN+rVV10's static polarisabilities and the far atoms' potentials.", "lab_check_and_known_error": "This kind missed its lab check for levels, sites and ionisation energies, and passed it for the type of doping. The levels were measured by tunnelling in Mo and W dichalcogenides on substrates, while these sheets are free, and are themselves uncertain by 0.1 to 0.35 eV. With spin–orbit shifts added, HSE06's one-electron levels missed 21 measured depths by 0.30 eV on average (14% of the gap, against a mark of 10%), mostly by being shallower, and ordered 87% of clearly different pairs rightly. Its charge transition levels missed 12 by 0.29 eV (15%), the screened hybrid's by 0.27 (14%), and both ordered only 55% rightly. HSE06 had the measured type of doping in 24 of 26 cases, and the site, shape or spin in 10 of 14, some of them measured on thicker crystals, and two hosts' ionisation energies missed by 3% on average. Before doubtful measurements were set aside those were 25 of 29, 10 of 15 and, for three hosts, 6%. No formation energy was checked against a measurement. In r²SCAN+rVV10, and mostly in Mo and W dichalcogenides, a cell about twice as large moved formation energies and levels by 0.02 eV on average (under 1% of the mean energy or gap), though a shallow carrier's can move by 0.2. In that functional VASP repeated 49 formation energies to 0.02 eV on average (0.7% of their mean size), and 99 levels to under 0.01 eV (0.3% of the gap). In 59 cases from across this kind, a search with three times the starts found an HSE06 state that was over 0.1 eV lower (4% of a typical gap) at 10 of 195 charges, by up to 0.85 eV, though at none in a Mo or W dichalcogenide.", "definitions": "A defect counts as named while its guests stay near their sites and no other atom leaves its own by most of a bond. Other defects of the same atoms, such as swaps, weren't searched in full. Charge transition levels are thermodynamic, between the lowest shapes and spins found at each charge, and include the weakly screened energy of charging a sheet in vacuum. Of the band gaps, only the screened hybrid's and G₀W₀'s have that energy too, so a level just beyond another method's edge (a negative depth) can be inside a free sheet's gap. The screened hybrid's depths can be a few tenths of an eV too large, as its gap is mostly wider than G₀W₀'s and lacks spin–orbit coupling. A substrate or a dielectric would narrow the gap, and make donors and acceptors shallower. A carrier spreads over the cell if its mean weight on the outer half of the atoms is over 60% of that on all. A charge that is only such a carrier isn't counted, and a method that doesn't hold a charge has no value for its levels. A defect that is positive at mid-gap acts as a donor, and one that is negative as an acceptor, while a neutral one may still be a deep trap. There two charges are given where a level lies within 0.1 eV, and a neutral defect's spread carrier counts as given up. The screening length is 2π times the in-plane polarisability. One-electron levels are Kohn–Sham eigenvalues above that method's valence band, aligned by the far atoms with no charge correction. They're among the ten bands on either side of the last filled one, less those that spread over the cell. Without spin or spin–orbit coupling each holds two electrons. HSE06's solid reservoirs have r²SCAN+rVV10's cells, which are scaled to its own minimum unless they hold layers, chains or molecules. In a limit that is rich in one of the host's elements, the monolayer sets the other's, and no further compound is considered. A method in which the monolayer is unstable against its elements has no such limits. Heights count from the bent sheet, and nearest atoms are in Å from the defect's middle, with z along the normal. Moments are Hirshfeld's. A small v is a vacancy.", "notes": [], "host_values": {"lattice_constants_Å": {"HSE06": [3.776], "r²SCAN+rVV10": [3.751], "rev-vdW-DF2": [3.793]}, "bonds_in_HSE06_Å": {"Ga–Ga": [2.46], "Ga–Se": [2.47]}, "band_gap_eV": {"HSE06": 2.85, "screened hybrid": 3.74, "r²SCAN+rVV10": 2.59, "rev-vdW-DF2": 1.86, "r²SCAN+rVV10 with spin–orbit coupling": 2.57, "G₀W₀ from r²SCAN, on HSE06's structure": 3.68}, "valence_band_from_the_vacuum_eV": {"HSE06": -6.31, "screened hybrid": -6.79, "r²SCAN+rVV10": -6.08, "rev-vdW-DF2": -6.02, "r²SCAN+rVV10 with spin–orbit coupling": -6.06}, "static_screening_length_in_r²SCAN+rVV10_Å": 37.5, "carriers_trapped_by_the_perfect_sheet": {"about": "In the same cells and methods, the sheet with no defect was searched for a pair of holes or of electrons that traps itself, from joined atoms and broken bonds, and in HSE06 for a single carrier, from a few distortions. A positive depth means that they are lower trapped than in the band, and a negative one that the state is metastable. No barrier to trapping was calculated, and none of this was checked against a measurement.", "states": [{"carriers": "two electrons", "structure_in_HSE06": "One Ga lies 0.44 Å inwards and 0.91 Å sideways from a site of Ga, with 2 Ga at 2.42 and 2.65 Å and 2 Se at 2.49 Å. From it, that site's other neighbours are 1 Se at 3.48 Å. One Ga lies 0.45 Å inwards and 0.92 Å sideways from a site of Ga, with 2 Ga at 2.42 and 2.65 Å and 2 Se at 2.48 and 2.50 Å. From it, that site's other neighbours are 1 Se at 3.50 Å. Those two sites are 4.51 Å apart.", "transition": "(0/-2)", "below_the_conduction_band_eV": {"HSE06": -0.55, "screened hybrid": -0.11, "r²SCAN+rVV10": -0.57}}, {"carriers": "a hole", "structure_in_HSE06": "No bond is made or broken. The largest moment is 0.08 μB, on Se.", "transition": "(+1/0)", "above_the_valence_band_eV": {"HSE06": -0.27, "screened hybrid": 0.17}}, {"carriers": "two holes", "structure_in_HSE06": "Of the host's atoms, these have drawn apart: Ga–Ga from 2.46 to 4.26 Å.", "transition": "(+2/0)", "above_the_valence_band_eV": {"HSE06": -0.57, "screened hybrid": -0.21, "r²SCAN+rVV10": -0.91}}]}, "formation_energy_eV_per_formula_unit": {"HSE06": -1.42, "r²SCAN+rVV10": -1.26, "rev-vdW-DF2": -1.06}}, "formation_energy_when_neutral_eV": {"from solid Sb (R-3m), solid Ga (Cmce) and solid Se (P3_121)": {"HSE06": 3.51, "r²SCAN+rVV10": 3.41, "rev-vdW-DF2": 3.02}, "on the two limits": "They are lower bounds, since a guest's own compounds with the host's elements may form first, which can raise them by several eV.", "Ga-rich, with Sb from solid Sb (R-3m)": {"HSE06": 2.09, "r²SCAN+rVV10": 2.15, "rev-vdW-DF2": 1.96}, "Se-rich, with Sb from solid Sb (R-3m)": {"HSE06": 2.09, "r²SCAN+rVV10": 2.15, "rev-vdW-DF2": 1.96}}, "energy_to_part_it_into_its_two_neutral_defects_eV": {"HSE06": 2.05, "r²SCAN+rVV10": 2.08, "rev-vdW-DF2": 1.67}, "charge_with_the_Fermi_level_at_mid_gap": {"HSE06": "0", "screened hybrid": "0", "r²SCAN+rVV10": "0", "rev-vdW-DF2": "0"}, "charges_stable_within_the_gap": {"HSE06": [2, 1, 0, -1, -2], "screened hybrid": [2, 1, 0, -1, -2]}, "charge_transition_levels": [{"transition": "(+2/+1)", "from_the_vacuum_eV": {"HSE06": -6.1, "screened hybrid": -6.22, "r²SCAN+rVV10": -6.27, "rev-vdW-DF2": -6.24, "r²SCAN+rVV10 with spin–orbit coupling": -6.27}, "above_the_valence_band_eV": {"HSE06": 0.21, "screened hybrid": 0.58, "r²SCAN+rVV10": -0.19, "rev-vdW-DF2": -0.22, "r²SCAN+rVV10 with spin–orbit coupling": -0.22}, "below_the_conduction_band_eV": {"HSE06": 2.63, "screened hybrid": 3.16, "r²SCAN+rVV10": 2.78, "rev-vdW-DF2": 2.08, "r²SCAN+rVV10 with spin–orbit coupling": 2.79}}, {"transition": "(+1/0)", "from_the_vacuum_eV": {"HSE06": -5.76, "screened hybrid": -5.82, "r²SCAN+rVV10": -5.75, "rev-vdW-DF2": -5.79, "r²SCAN+rVV10 with spin–orbit coupling": -5.75}, "above_the_valence_band_eV": {"HSE06": 0.56, "screened hybrid": 0.97, "r²SCAN+rVV10": 0.33, "rev-vdW-DF2": 0.23, "r²SCAN+rVV10 with spin–orbit coupling": 0.31}, "below_the_conduction_band_eV": {"HSE06": 2.29, "screened hybrid": 2.76, "r²SCAN+rVV10": 2.26, "rev-vdW-DF2": 1.63, "r²SCAN+rVV10 with spin–orbit coupling": 2.26}}, {"transition": "(0/-1)", "from_the_vacuum_eV": {"HSE06": -4.62, "screened hybrid": -4.76, "r²SCAN+rVV10": -4.64, "rev-vdW-DF2": -4.7, "r²SCAN+rVV10 with spin–orbit coupling": -4.63}, "above_the_valence_band_eV": {"HSE06": 1.69, "screened hybrid": 2.03, "r²SCAN+rVV10": 1.45, "rev-vdW-DF2": 1.32, "r²SCAN+rVV10 with spin–orbit coupling": 1.43}, "below_the_conduction_band_eV": {"HSE06": 1.16, "screened hybrid": 1.7, "r²SCAN+rVV10": 1.15, "rev-vdW-DF2": 0.54, "r²SCAN+rVV10 with spin–orbit coupling": 1.14}}, {"transition": "(-1/-2)", "from_the_vacuum_eV": {"HSE06": -3.82, "screened hybrid": -3.85, "r²SCAN+rVV10": -3.74, "rev-vdW-DF2": -3.91, "r²SCAN+rVV10 with spin–orbit coupling": -3.73}, "above_the_valence_band_eV": {"HSE06": 2.49, "screened hybrid": 2.94, "r²SCAN+rVV10": 2.34, "rev-vdW-DF2": 2.1, "r²SCAN+rVV10 with spin–orbit coupling": 2.32}, "below_the_conduction_band_eV": {"HSE06": 0.36, "screened hybrid": 0.79, "r²SCAN+rVV10": 0.25, "rev-vdW-DF2": -0.24, "r²SCAN+rVV10 with spin–orbit coupling": 0.24}}], "agreement_of_the_methods": "HSE06, r²SCAN+rVV10 and rev-vdW-DF2 agree on the sign of the formation energy from the elements, and span 0.49 eV, or 14% of the largest. HSE06, screened hybrid, r²SCAN+rVV10 and rev-vdW-DF2 agree on its charge at mid-gap. From the vacuum, the 4 functionals' (+2/+1) levels span 0.17 eV, or 6% of HSE06's gap. From the vacuum, the 4 functionals' (+1/0) levels span 0.07 eV, or 2% of HSE06's gap. From the vacuum, the 4 functionals' (0/-1) levels span 0.14 eV, or 5% of HSE06's gap. From the vacuum, the 4 functionals' (-1/-2) levels span 0.17 eV, or 6% of HSE06's gap.", "states": [{"charge": 2, "method": "HSE06", "net_spin_μB": 0, "structure": "One Sb lies 0.11 Å outwards and 0.39 Å sideways from a site of Ga, with 2 Se at 2.59 Å and 1 Ga at 2.68 Å. A site of Se is empty, and around it Ga–Ga is 4.46 Å, against 3.78 Å in the perfect sheet. The two sites are 2.46 Å apart.", "Bader_charges_e": ["Sb +0.41"], "one_electron_levels_in_the_gap_eV": {"HSE06": ["1.82: empty, 56% on Ga, 33% on Se, 10% on Sb", "1.89: empty, 42% on Ga, 35% on Se, 23% on Sb", "2.69: empty, 48% on Se, 45% on Ga, 7% on Sb", "2.74 (×2): empty, 55% on Ga, 38% on Se, 6% on Sb"], "r²SCAN+rVV10 with spin–orbit coupling": ["1.32 (×2): empty", "1.38 (×2): empty", "2.26 (×2): empty", "2.32 (×2): empty", "2.37 (×2): empty", "2.48 (×2): empty"]}, "charge_correction_eV": 2.9, "nearest_atoms": ["Sb 0.00 -0.90 1.27", "Se 1.89 -2.35 2.30", "Se -1.89 -2.35 2.30", "Ga 0.00 -1.38 -1.37", "Ga -2.23 2.16 1.05", "Ga 2.23 2.16 1.05", "Se -1.87 4.13 2.37", "Se 1.87 4.13 2.37", "Se 3.77 0.90 2.38", "Se -3.77 0.90 2.38", "Ga 1.87 -4.61 1.16", "Ga -1.87 -4.61 1.16"]}, {"charge": 1, "method": "HSE06", "net_spin_μB": 1, "structure": "One Sb lies 0.05 Å outwards and 0.81 Å sideways from a site of Ga, with 2 Se at 2.65 and 2.93 Å and 2 Ga at 2.67 and 3.00 Å. A site of Se is empty, and around it Ga–Ga is 4.13 Å, against 3.78 Å in the perfect sheet. The two sites are 2.47 Å apart.", "largest_moments_μB": ["Sb 0.27", "Se 0.24", "Ga 0.15", "Ga 0.06"], "Bader_charges_e": ["Sb +0.19"], "one_electron_levels_in_the_gap_eV": {"HSE06": ["0.56: up, filled, 43% on Se, 33% on Ga, 24% on Sb", "1.76: up, empty, 46% on Ga, 37% on Se, 17% on Sb", "2.84: up, empty, 58% on Ga, 37% on Se, 5% on Sb", "1.43: down, empty, 40% on Se, 38% on Ga, 23% on Sb", "1.88: down, empty, 46% on Ga, 37% on Se, 16% on Sb"], "r²SCAN+rVV10 with spin–orbit coupling": ["0.43: filled", "0.92: empty", "1.19: empty", "1.38: empty", "2.38: empty", "2.41: empty", "2.45: empty", "2.51: empty"]}, "charge_correction_eV": 0.73, "nearest_atoms": ["Sb 0.62 0.30 1.19", "Se 2.96 -0.34 2.27", "Se 1.23 2.92 2.35", "Ga 1.22 0.70 -1.37", "Ga -0.42 -2.50 0.99", "Ga -2.65 0.98 1.04", "Se -2.36 -3.42 2.25", "Se -4.30 -0.27 2.30", "Ga 4.96 0.82 1.20", "Ga 3.12 4.05 1.26", "Se -2.51 2.97 2.37", "Ga -0.60 4.09 1.25", "Ga 3.17 -2.55 1.17"], "next_states_found": [{"higher_by_eV": {"HSE06": 0.23}, "net_spin_μB": 1, "structure": "One Sb lies 0.23 Å outwards and 0.38 Å sideways from a site of Ga, with 2 Se at 2.62 Å and 1 Ga at 2.72 Å. A site of Se is empty, and around it Ga–Ga is 3.55 Å, against 3.78 Å in the perfect sheet. The two sites are 2.46 Å apart."}]}, {"charge": 0, "method": "HSE06", "net_spin_μB": 0, "structure": "One Sb lies 1.13 Å sideways from a site of Ga, with 3 Ga at 2.66, 2.73 and 2.91 Å and 1 Se at 2.72 Å. From it, that site's other neighbours are 1 Se at 3.35 Å. A site of Se is empty, and around it Ga–Ga is 4.02 Å, against 3.78 Å in the perfect sheet. The two sites are 2.46 Å apart. The sheet bends by 0.2 Å across the cell.", "Bader_charges_e": ["Sb +0.03"], "one_electron_levels_in_the_gap_eV": {"HSE06": ["0.05: filled, 64% on Se, 35% on Ga", "0.50: filled, 50% on Se, 33% on Ga, 17% on Sb", "1.84: empty, 39% on Ga, 38% on Se, 22% on Sb"], "r²SCAN+rVV10 with spin–orbit coupling": ["0.03 (×2): filled", "0.49 (×2): filled", "1.33 (×2): empty"]}, "nearest_atoms": ["Sb -0.12 0.02 1.18", "Se -1.71 -1.89 2.29", "Ga 2.04 1.98 1.11", "Ga 0.00 -0.89 -1.32", "Se 2.01 -2.20 2.52", "Ga -1.98 1.99 0.92", "Se -1.80 4.13 2.21", "Se 1.88 4.17 2.27", "Ga -1.72 -4.23 1.26", "Ga 2.01 -4.30 1.37", "Ga 3.83 -1.21 1.35", "Ga -3.76 -1.05 1.18", "Se 3.85 1.05 2.40"], "next_states_found": [{"higher_by_eV": {"HSE06": 0.38}, "net_spin_μB": 2, "structure": "One Sb lies 0.21 Å outwards and 0.99 Å sideways from a site of Ga, with 3 Ga at 2.69 and 2.91 (×2) Å and 2 Se at 2.97 Å. A site of Se is empty, and around it Ga–Ga is 3.85 Å, against 3.78 Å in the perfect sheet. The two sites are 2.46 Å apart. The sheet bends by 0.1 Å across the cell."}]}, {"charge": -1, "method": "HSE06", "net_spin_μB": 1, "structure": "One Sb lies 0.20 Å outwards and 1.29 Å sideways from a site of Ga, with 3 Ga at 2.68 and 2.70 (×2) Å. From it, that site's other neighbours are 2 Se at 3.23 Å. A site of Se is empty, and around it Ga–Ga is 3.92 Å, against 3.78 Å in the perfect sheet. The two sites are 2.47 Å apart. The sheet bends by 0.2 Å across the cell.", "largest_moments_μB": ["Sb 0.35", "Se 0.12", "Se 0.11", "Ga 0.07", "Ga 0.07"], "Bader_charges_e": ["Sb -0.06"], "one_electron_levels_in_the_gap_eV": {"HSE06": ["0.10: up, filled, 64% on Se, 36% on Ga", "0.13: up, filled, 64% on Se, 34% on Ga", "0.48: up, filled, 50% on Se, 34% on Ga, 15% on Sb", "0.95: up, filled, 43% on Se, 31% on Ga, 26% on Sb", "0.12: down, filled, 64% on Se, 35% on Ga", "0.16: down, filled, 64% on Se, 33% on Ga", "0.68: down, filled, 51% on Se, 34% on Ga, 15% on Sb", "1.77: down, empty, 37% on Se, 34% on Ga, 28% on Sb"], "r²SCAN+rVV10 with spin–orbit coupling": ["0.10 (×2): filled", "0.15 (×2): filled", "0.50: filled", "0.65: filled", "0.94: filled", "1.45: empty"]}, "charge_correction_eV": 0.72, "nearest_atoms": ["Sb -0.11 -0.07 1.43", "Ga 0.74 0.43 -1.06", "Ga -2.66 0.72 1.05", "Ga -0.71 -2.67 1.04", "Se 2.87 -0.59 2.50", "Se 0.93 2.80 2.51", "Se -2.66 -3.67 2.25", "Se -4.51 -0.47 2.25", "Ga 4.70 0.52 1.41", "Ga 2.80 3.81 1.41", "Ga -0.86 3.88 1.33", "Ga 2.93 -2.68 1.33"]}, {"charge": -2, "method": "HSE06", "net_spin_μB": 0, "structure": "One Sb lies 0.71 Å inwards and 0.78 Å sideways from a site of Se, with 3 Ga at 2.64 (×2) and 2.71 Å. A site of Ga is empty, and around it Ga–Se is 4.30 Å, against 4.22 Å in the perfect sheet and Se–Se is 4.14 Å, against 3.78 Å in the perfect sheet. The two sites are 2.46 Å apart. The sheet bends by 0.3 Å across the cell.", "Bader_charges_e": ["Sb -0.08"], "one_electron_levels_in_the_gap_eV": {"HSE06": ["0.04: filled, 63% on Se, 36% on Ga", "0.26: filled, 62% on Se, 37% on Ga", "0.30: filled, 62% on Se, 33% on Ga", "0.70: filled, 55% on Se, 31% on Ga, 14% on Sb", "1.14: filled, 42% on Se, 33% on Ga, 26% on Sb"], "r²SCAN+rVV10 with spin–orbit coupling": ["0.04 (×2): filled", "0.26 (×2): filled", "0.32 (×2): filled", "0.74 (×2): filled", "1.16 (×2): filled"]}, "charge_correction_eV": 2.92, "nearest_atoms": ["Sb 0.00 0.70 1.76", "Ga 0.00 -0.30 -0.76", "Ga 1.87 2.45 1.09", "Ga -1.86 2.45 1.09", "Se 2.07 -1.84 2.68", "Se -2.07 -1.85 2.68", "Se -1.85 4.66 2.28", "Se 1.85 4.66 2.28", "Ga -1.93 -3.89 1.52", "Ga 1.93 -3.90 1.52", "Ga -3.77 -0.75 1.43", "Se -1.76 -1.66 -1.97", "Ga 3.77 -0.74 1.42", "Se 1.76 -1.65 -1.97", "Se 3.81 1.54 2.39", "Se -3.81 1.54 2.39"]}], "lowest_neutral_shapes_of_the_search": [{"method": "r²SCAN+rVV10, roughly, in the small cell", "above_the_lowest_eV": 0.0, "net_spin_μB": 0, "structure": "One Sb lies 0.06 Å outwards and 1.08 Å sideways from a site of Ga, with 3 Ga at 2.65 and 2.78 (×2) Å and 2 Se at 2.95 and 2.97 Å. A site of Se is empty, and around it Ga–Ga is 3.93 Å, against 3.75 Å in the perfect sheet. The two sites are 2.46 Å apart."}, {"method": "r²SCAN+rVV10, roughly, in the small cell", "above_the_lowest_eV": 0.06, "net_spin_μB": 0, "structure": "One Sb lies 0.05 Å outwards and 1.10 Å sideways from a site of Ga, with 3 Ga at 2.65, 2.72 and 2.84 Å and 1 Se at 2.78 Å. From it, that site's other neighbours are 1 Se at 3.24 Å. A site of Se is empty, and around it Ga–Ga is 3.94 Å, against 3.75 Å in the perfect sheet. The two sites are 2.45 Å apart."}, {"method": "r²SCAN+rVV10, roughly, in the small cell", "above_the_lowest_eV": 0.44, "net_spin_μB": 0, "structure": "One Sb lies 0.29 Å outwards and 0.34 Å sideways from a site of Ga, with 2 Se at 2.63 Å and 1 Ga at 2.73 Å. A site of Se is empty, and around it Ga–Ga is 2.70 Å, against 3.75 Å in the perfect sheet. The two sites are 2.46 Å apart. Of the host's atoms, these have drawn together: Ga–Ga from 3.75 to 2.70 Å."}, {"method": "r²SCAN+rVV10, roughly, in the small cell", "above_the_lowest_eV": 1.22, "net_spin_μB": 0, "structure": "One Sb lies 0.59 Å inwards and 1.04 Å sideways from a site of Ga, with 2 Se at 2.60 Å and 1 Ga at 2.62 Å. A site of Se is empty, and around it Ga–Ga is 2.65 Å, against 3.75 Å in the perfect sheet. The two sites are 2.45 Å apart. Of the host's atoms, these have drawn together: Ga–Ga from 3.75 to 2.65 Å."}], "run_times": ["r²SCAN+rVV10 single point in our DFT code (48 atoms): 17 s on 4 vCPUs (AMD EPYC).", "r²SCAN+rVV10 rough relaxations of the search, up to eight in turn, in our DFT code, 16 runs (47 atoms): 56 to 1,161 s each on 4 vCPUs (AMD EPYC 9755).", "relaxations with a learned potential, and not DFT (47 atoms): 6 s on one shared H100.", "r²SCAN+rVV10 single point in our DFT code, 7 runs (143 to 144 atoms): 64 to 267 s each on 16 vCPUs (AMD EPYC, AMD EPYC 9755, Intel Xeon 6975P-C).", "r²SCAN+rVV10 relaxation in our DFT code, 9 runs (143 atoms): 179 to 722 s each on 16 vCPUs (AMD EPYC 9755, Intel Xeon 6975P-C).", "HSE06 single point in our DFT code (144 atoms): 14 s on one H200.", "HSE06 relaxation in our DFT code, 16 runs (143 atoms): 16 to 37 s each on one H100.", "HSE06 search for a lower electronic state in our DFT code, 5 runs (143 atoms): 43 to 59 s each on one H100.", "r²SCAN+rVV10 search for a lower electronic state in our DFT code, 5 runs (143 atoms): 416 to 855 s each on 16 vCPUs (AMD EPYC 9755).", "screened hybrid single point in our DFT code (144 atoms): 48 s on one H200.", "screened hybrid single point with a search for a lower electronic state in our DFT code, 5 runs (143 atoms): 64 to 155 s each on one H100.", "rev-vdW-DF2 single point in our DFT code (144 atoms): 47 s on 16 vCPUs (AMD EPYC).", "rev-vdW-DF2 relaxation with a search for a lower electronic state in our DFT code, 5 runs (143 atoms): 189 to 496 s each on 16 vCPUs (AMD EPYC 9755).", "r²SCAN+rVV10 spin–orbit single point in our DFT code (144 atoms): 16 s on one H200.", "r²SCAN+rVV10 spin–orbit single point with a search for a lower electronic state in our DFT code, 5 runs (143 atoms): 18 to 46 s each on one H100."]}